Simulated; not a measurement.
{"formula": "SrCa4O5", "space_group": "C2/m", "property": "Seebeck coefficient against doping and temperature", "of": {"carriers": "electrons"}, "method": {"name": "Boltzmann equation at a constant relaxation time, on r²SCAN's bands with spin–orbit coupling", "program": "The DFT code and BoltzTraP2 26.3.1"}, "notes": ["BoltzTraP2 interpolated the bands from 508 k-points that symmetry leaves distinct, and misses further points near the edges by about 3 meV.", "Each mass is that of one parabolic band with as many electrons and the same conductivity or Seebeck coefficient.", "The values without an axis are for grains of all orientations side by side. In so low a symmetry the axes are the conductivity's principal ones, which are found anew at each doping and temperature.", "While one sign of carrier conducts, the coefficient depends on how the relaxation time changes with energy, and not on its length. The second set of values has scattering in proportion to the density of states, which in doped crystals missed measurements by more, nearly always falling short, and sometimes had the wrong sign.", "The highest power factor is sought among the dopings of 10¹⁷ to 10²¹ per cm³ that give the coefficient the carriers' own sign, and leave the Fermi level within 0.5 eV of the gap.", "Doping only moves the Fermi level in the static crystal's bands, which is crude at 10²¹ per cm³. Phonon drag and polarons are left out, and whether the crystal can be so doped or so heated isn't calculated.", "The remaining notes are on the crystal's structure and ground state.", "The gap in r²SCAN is typically 20 to 30% too narrow, by our tests."], "caution": "Some of these results are doubtful; see the notes after them.", "values": {"net_doping_per_cm3": [1e+18, 1e+19, 1e+20, 1e+21], "seebeck_coefficient_microvolt_per_K": {"300 K": [-528, -332, -150, -41], "600 K": [-618, -421, -229, -78], "900 K": [-672, -474, -279, -108]}, "seebeck_coefficient_with_scattering_by_density_of_states_microvolt_per_K": {"300 K": [-478, -283, -114, -27], "600 K": [-571, -374, -186, -54], "900 K": [-624, -426, -234, -77]}, "seebeck_coefficient_by_axis_microvolt_per_K": {"best conducting": {"300 K": [-528, -331, -150, -40], "600 K": [-618, -421, -229, -78], "900 K": [-672, -474, -279, -110]}, "second": {"300 K": [-527, -331, -149, -42], "600 K": [-618, -420, -228, -80], "900 K": [-671, -473, -279, -109]}, "third": {"300 K": [-529, -333, -150, -42], "600 K": [-619, -421, -229, -78], "900 K": [-671, -473, -278, -106]}}, "conductivity_over_relaxation_time_1e18_per_ohm_m_s": {"300 K": [0.05, 0.5, 5.0, 47], "600 K": [0.049, 0.49, 4.9, 47], "900 K": [0.048, 0.48, 4.8, 47]}, "conductivity_over_relaxation_time_by_axis_1e18_per_ohm_m_s": {"best conducting": {"300 K": [0.051, 0.51, 5.1, 48], "600 K": [0.05, 0.5, 5.0, 48], "900 K": [0.049, 0.49, 4.9, 48]}, "second": {"300 K": [0.05, 0.5, 4.9, 47], "600 K": [0.049, 0.49, 4.9, 47], "900 K": [0.048, 0.48, 4.8, 47]}, "third": {"300 K": [0.049, 0.49, 4.9, 47], "600 K": [0.048, 0.48, 4.8, 47], "900 K": [0.048, 0.48, 4.7, 46]}}, "fermi_level_above_the_conduction_band_bottom_eV": {"300 K": [-0.09, -0.03, 0.05, 0.27], "600 K": [-0.24, -0.12, 0.01, 0.26], "900 K": [-0.41, -0.23, -0.04, 0.25]}, "conductivity_mass_in_electron_masses": {"300 K": [0.56, 0.56, 0.57, 0.59], "600 K": [0.57, 0.57, 0.58, 0.59], "900 K": [0.58, 0.58, 0.58, 0.6]}, "seebeck_mass_in_electron_masses": {"300 K": [1.3, 1.3, 1.3, 1.4], "600 K": [1.3, 1.3, 1.3, 1.4], "900 K": [1.3, 1.3, 1.3, 1.3]}, "highest_power_factor_over_relaxation_time_1e10_W_per_m_K2_s": {"300 K": 11, "600 K": 32, "900 K": 57}, "doping_at_that_power_factor_per_cm3": {"300 K": 1e+20, "600 K": 4e+20, "900 K": 7e+20}, "seebeck_coefficient_at_that_power_factor_microvolt_per_K": {"300 K": -132, "600 K": -126, "900 K": -136}, "gap_of_these_bands_eV": 4.07}, "structure": {"cell": {"a": 11.429, "b": 3.44, "c": 8.452, "beta": 119.49}, "sites": [["Sr", "2a", 0, 0, 0], ["Ca", "4i", 0.1979, 0, 0.7962], ["Ca", "4i", 0.399, 0, 0.5952], ["O", "2c", 0, 0, 0.5], ["O", "4i", 0.2039, 0, 0.3082], ["O", "4i", 0.3951, 0, 0.1074]], "relaxed_in": "r²SCAN", "starting_structure": "a calculated one from the Alexandria database"}, "ground_state": {"method": "r²SCAN", "program": "dft", "energy_above_hull_meV_per_atom": 20, "magnetic_order": "none"}, "notes_on_the_results": {"notes": ["The bands have a gap of 4.07 eV, against a gap of 4.08 eV without spin–orbit coupling.", "Within 0.3 eV of their bottom, the conduction bands have minima at the zone-boundary point k = (1, 0, 0) (one valley) and at the zone-boundary point k = (0.5, 0.5, 0) (2 valleys). Here k is in the reciprocal axes of the conventional cell. Valleys with a barrier of under 15 meV between them count as one."], "on_the_method": {"known_error": "In our only tests with gaps over 1 eV in r²SCAN, on three oxides and TiCoSb, whose gaps reach 2.2 eV, it fell short of all 14 measured coefficients, typically by a third."}}, "run_times": {"this_property": ["r²SCAN+SOC single point with band energies, 3 runs (10 atoms, 81 k-points): from 19 s (bands at 85 k-points) to 60 s (bands at 268 k-points) on 16 vCPUs (AMD EPYC), summing to 1.7 min.", "BoltzTraP2, band interpolation and Boltzmann transport (10 atoms, 13 bands, 508 irreducible k-points): 8 s on 4 vCPUs (AMD EPYC).", "BoltzTraP2, band interpolation and search for valleys (10 atoms, 13 bands, 508 irreducible k-points): 5 s on 4 vCPUs (AMD EPYC).", "Together these used 29 vCPU-minutes."]}}